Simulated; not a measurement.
{"material": "amorphous LaAlO₃", "defect": "Ti in place of La", "method": "These results are calculated by density functional theory, in the hybrid HSE06 unless a key names another functional. The film is modelled by 6 periodic cells, with no surface, which were chosen from 8 for a low energy and a wide gap. First the learned potential PET-MAD-S 1.6 quenched them from the melt at about 60 K/ps, with springs to keep hot anions from pairing. r²SCAN then aged each by keeping whichever of over 100 local disturbances lowered it, and r²SCAN+rVV10 relaxed it to zero stress. Plain r²SCAN then relaxed its atoms once more. Each site is a random La atom of a cell. The film only relaxes about the defect, and isn't melted or annealed with it, so an impurity that was there during growth may be bonded otherwise. Our plane-wave PAW DFT code relaxed each charge at fixed volume and spin, first in r²SCAN (500 eV) from distorted starts and from the neighbouring charges' structures, and then in HSE06 (450 eV) from the best of those, at the k-point (¼, ¼, ¼), with Γ too for the band edges. Spin–orbit coupling and zero-point motion are left out. Charged cells have Kumagai and Oba's correction, and vertical levels that of Gake et al., both in our own code, with the film's dielectric constants from perturbation theory in r²SCAN, at Γ in one to three of its cells.", "known_error": "In our tests, mostly on vacancies, H and main-group guests in oxides and nitrides, a site's thermodynamic level in HSE06 moved by 0.05 eV in VASP at the same structures (root mean square), by 0.2 in a cell four times as large, and by 0.2 with 60% more starts, which moved a mean of six sites by 0.1. Most hardly moved, and a few by 1 eV or more. Those starts moved HSE06's vertical levels by 0.4 eV, and formation energies in both HSE06 and r²SCAN by 0.2, apart from two sites in Si₃N₄. Where we compared them, HSE06's gaps of such cells lay from about 1.5 eV under measured ones (SiO₂ and AlN) to about 1 over (Nb₂O₅), so whether a level near an edge is in a real film's gap isn't settled.", "check_against_measurements": "In HSE06, eleven vertical levels in amorphous oxides were 0.9 eV from measured absorption, photoemission and detrapping energies (root mean square), which misses our bar of 0.6, though an absorption also has the attraction that these leave out. The error in a change was 1.2 eV, against 2.1 for predicting none. HSE06's thermodynamic levels in two silicate glasses failed against redox potentials in melts: under 80% of pairs were in order, and changes were worse than predicting none. A melt compensates each charge and these cells don't, and the errors follow the defect's charge, by about 1 eV for each unit.", "definitions": "A level is the Fermi level at which two relaxed charges are equal in energy, whatever barrier lies between them. A vertical level keeps the atoms of its first charge, and has no attraction between electron and hole. Each method's edges are its own highest filled and lowest empty levels of the same cell with nothing added. They can be tail states, and they and the film's own traps can lie on the miscoordinated atoms that a fast quench leaves. U is the level at which a charge gains an electron less that at which it loses one. It is given only at sites where every carrier is on or beside the defect, and the spin on the Ti changes in both steps with no bond between anions made or broken, so its mean needn't be the difference of the mean levels. A carrier counts as spread if under about half of it lies in a sphere of 15 atoms' volume. So small a cell can't hold a shallow, hydrogen-like state. A state with no unpaired electron is spin-restricted. Each method has its own state of each charge, which is the lowest that it found, except that one with a spread carrier has to be 0.7 eV lower to count, and one with a carrier trapped elsewhere 0.5 eV. Charges that weren't tried can be lower, as the film itself can trap further carriers. A bond is any contact within 0.45 Å of the covalent radii's sum that no third atom bridges at over 80°. Formation energies have the Fermi level at the method's own valence edge, and exchange atoms with ω-Ti and double hcp La. They leave out what the glass itself gained, where undoing the defect shows a gain. If the Ti held all the change, its formal valence would be the charge plus 3. An atom's spin or share is that in its Voronoi cell.", "charges_tried": ["+1", "0", "−1"], "site": "4 of 6", "place_angstrom": [3.8, 4.68, 5.91], "bonds_of_the_La_that_was_there_in_r2scan": "O at 2.27, O at 2.38, O at 2.46, O at 2.49, O at 2.62, O at 2.65, O at 2.81 Å", "the_host_cells_atoms_by_number_of_bonds_in_r2scan": {"Al": {"4": 18, "5": 3}, "La": {"5": 1, "6": 6, "7": 10, "8": 4}, "O": {"3": 24, "4": 37, "5": 2}}, "structure_before_relaxing_made_from_the_r2scan_host": {"lattice_angstrom": [[11.902, 0.351, 0.035], [0.346, 11.219, -0.423], [0.026, -0.409, 11.36]], "positions_angstrom": {"Al1": [9.3, 8.89, 8.03], "Al2": [11.75, 7.16, 7.25], "Al3": [11.86, 4.49, 6.2], "Al4": [4.35, 1.67, 6.8], "Al5": [8.43, 8.56, 0.82], "Al6": [2.98, 4.96, 9.39], "Al7": [7.0, 9.37, 9.69], "Al8": [3.85, 4.18, 2.3], "Al9": [6.9, 2.57, 5.66], "Al10": [3.5, 7.81, 3.26], "Al11": [11.81, 8.93, 9.89], "Al12": [4.44, 10.61, 8.64], "Al13": [4.52, 2.49, 10.44], "Al14": [7.47, 3.2, 0.11], "Al15": [6.92, 3.77, 2.6], "Al16": [9.24, 3.97, 4.76], "Al17": [11.14, 1.96, 3.05], "Al18": [2.06, 10.48, 10.51], "Al19": [3.44, 1.39, 0.8], "Al20": [4.9, 1.44, 3.65], "Al21": [9.99, 2.93, 9.36], "La22": [5.13, 9.78, 1.43], "La23": [1.77, 1.89, 4.65], "La24": [2.36, 7.33, 0.39], "La25": [8.06, 5.72, 7.54], "La26": [9.76, 8.42, 4.97], "La27": [6.03, 10.13, 5.41], "La28": [9.62, 0.05, 11.1], "La29": [11.67, 9.86, 2.2], "La30": [1.97, 9.15, 6.77], "La31": [8.18, 0.57, 3.15], "La32": [9.5, 5.98, 2.02], "La33": [11.05, 5.88, 10.09], "La34": [6.25, 5.96, 11.46], "La35": [5.01, 7.25, 8.21], "La36": [10.38, 0.74, 6.16], "La37": [7.34, 1.38, 8.5], "La38": [1.22, 1.65, 8.37], "La39": [0.93, 6.02, 3.69], "La40": [6.2, 6.78, 4.0], "La41": [1.05, 3.59, 0.58], "O42": [6.67, 6.02, 9.24], "O43": [5.27, 9.36, 9.53], "O44": [6.36, 11.12, 3.05], "O45": [8.87, 2.27, 10.58], "O46": [7.46, 8.31, 5.11], "O47": [4.96, 0.54, 7.99], "O48": [7.23, 2.28, 1.58], "O49": [0.37, 2.91, 2.79], "O50": [3.19, 5.73, 7.82], "O51": [6.2, 2.88, 10.28], "O52": [7.64, 4.69, 0.99], "O53": [12.26, 10.57, 10.26], "O54": [4.11, 6.01, 10.33], "O55": [9.74, 10.0, 6.77], "O56": [2.66, 10.66, 8.82], "O57": [8.08, 4.72, 3.63], "O58": [3.86, 3.14, 0.79], "O59": [9.28, 10.05, 1.13], "O60": [11.23, 5.34, 0.81], "O61": [9.39, 4.5, 8.97], "O62": [1.52, 5.15, 10.35], "O63": [2.8, 2.41, 6.84], "O64": [12.05, 8.43, -0.02], "O65": [2.43, 5.17, 1.93], "O66": [9.97, 7.36, 7.38], "O67": [11.64, 3.03, 9.91], "O68": [3.3, 3.22, 9.47], "O69": [9.7, 1.56, 8.29], "O70": [3.51, 6.43, 4.32], "O71": [8.2, 3.64, 6.13], "O72": [6.38, 2.58, 3.97], "O73": [10.9, 7.7, 3.02], "O74": [7.8, 10.93, 9.62], "O75": [3.91, 0.74, 2.31], "O76": [11.94, 5.48, 7.62], "O77": [9.17, 7.18, 0.04], "O78": [2.93, 9.75, 0.13], "O79": [1.45, 4.36, 5.23], "O80": [5.48, 4.82, 2.44], "O81": [4.25, 0.88, 5.23], "O82": [11.83, 2.78, 6.47], "O83": [4.68, 8.94, 3.89], "O84": [0.63, 7.84, 8.44], "O85": [10.08, 10.42, 3.91], "O86": [5.85, 6.05, 6.28], "O87": [10.1, 9.11, 9.56], "O88": [4.31, 0.71, 10.6], "O89": [1.86, 8.15, 2.77], "O90": [4.45, 7.54, 1.73], "O91": [7.6, 8.51, 8.27], "O92": [3.75, 3.02, 3.64], "O93": [6.97, 8.97, -0.08], "O94": [0.71, -0.14, 6.87], "O95": [4.27, 9.36, 7.08], "O96": [5.56, 2.94, 6.74], "O97": [7.63, 7.64, 2.16], "O98": [1.78, 1.26, 0.33], "O99": [10.35, 1.06, 1.81], "O100": [12.06, 0.73, 3.94], "O101": [12.3, 7.82, 5.73], "O102": [7.41, 0.93, 6.06], "O103": [10.54, 5.09, 5.1], "O104": [9.74, 2.4, 4.11], "Ti105": [3.8, 4.68, 5.91]}}, "gap_in_hse06_ev": 5.37, "gap_in_r2scan_ev": 4.31, "levels": [{"charges": "+1/0", "above_valence_edge_in_hse06_ev": 3.47, "below_conduction_edge_in_hse06_ev": 1.9, "above_valence_edge_in_r2scan_ev": 3.0}, {"charges": "0/−1", "above_valence_edge_in_hse06_ev": 4.72, "below_conduction_edge_in_hse06_ev": 0.66, "above_valence_edge_in_r2scan_ev": 3.93}], "vertical_levels": [{"from_charge": "+1", "to_charge": "0", "above_valence_edge_in_hse06_ev": 5.32, "below_conduction_edge_in_hse06_ev": 0.05}, {"from_charge": "0", "to_charge": "+1", "above_valence_edge_in_hse06_ev": 1.75, "below_conduction_edge_in_hse06_ev": 3.62}, {"from_charge": "−1", "to_charge": "0", "above_valence_edge_in_hse06_ev": 3.24, "below_conduction_edge_in_hse06_ev": 2.13}], "u_by_charge_in_hse06_ev": {"0": 1.25}, "states_in_hse06": [{"charge": "+1", "unpaired_electrons": 0, "lowest_of_the_charges_tried_at_fermi_levels": "below 3.47 eV", "formation_energy_in_r2scan_ev": -0.3, "correction_included_in_hse06_ev": -0.03, "bonds_of_the_added_Ti": "O at 1.83, O at 1.87, O at 1.89, O at 2.00, O at 2.07 Å", "other_minima": [{"uncorrected_energy_over_this_in_hse06_ev": 0.24, "unpaired_electrons": 0}], "unpaired_electrons_tried_in_either_method": [0], "starts": {"HSE06": 2, "r²SCAN": 10}, "largest_force_ev_per_angstrom": 0.025, "relaxed_positions_of_atoms_that_moved_over_0.15_angstrom": {"Al1": [9.32, 9.05, 7.87], "Al2": [11.63, 7.26, 7.12], "Al4": [4.42, 1.59, 7.03], "Al6": [3.07, 4.69, 9.26], "Al8": [3.78, 4.44, 2.46], "Al9": [6.87, 2.37, 5.79], "Al10": [3.38, 7.99, 3.32], "Al11": [11.93, 9.02, 9.64], "Al12": [4.33, 10.28, 8.52], "Al13": [4.48, 2.29, 10.86], "Al15": [6.75, 3.68, 2.88], "Al18": [2.11, 10.59, 10.61], "Al19": [3.24, 1.51, 1.38], "Al20": [5.07, 1.03, 3.87], "La22": [5.11, 9.96, 0.85], "La23": [1.85, 2.06, 4.75], "La24": [2.46, 7.3, 0.27], "La25": [8.47, 5.51, 7.35], "La26": [9.68, 8.45, 4.79], "La27": [6.11, 9.93, 5.74], "La30": [1.89, 9.05, 6.24], "La32": [9.44, 5.93, 1.89], "La34": [6.54, 6.01, 10.94], "La35": [4.88, 6.88, 7.84], "La37": [7.28, 1.35, 8.66], "La38": [1.16, 1.5, 8.38], "La39": [0.75, 6.02, 3.53], "La40": [6.14, 6.94, 3.68], "O42": [6.81, 6.15, 8.72], "O44": [6.36, 10.97, 2.73], "O46": [7.39, 8.04, 5.2], "O47": [4.97, 0.31, 8.17], "O48": [7.29, 2.45, 1.74], "O50": [3.2, 5.23, 7.52], "O51": [6.11, 2.75, 10.48], "O52": [7.68, 4.89, 0.68], "O54": [4.22, 5.92, 10.0], "O55": [9.89, 10.0, 6.56], "O56": [2.79, 10.9, 9.01], "O58": [3.66, 3.22, 1.14], "O60": [11.4, 5.52, 0.89], "O62": [1.64, 5.09, 10.22], "O63": [2.8, 2.13, 6.95], "O64": [12.22, 8.39, -0.36], "O65": [2.46, 5.45, 1.89], "O66": [9.85, 7.45, 7.27], "O68": [3.31, 2.98, 9.74], "O70": [2.95, 6.63, 4.49], "O71": [8.2, 3.51, 6.04], "O72": [6.23, 2.44, 4.11], "O73": [10.83, 7.72, 2.89], "O74": [7.77, 11.01, 9.91], "O75": [3.57, 1.06, 2.99], "O76": [11.71, 5.6, 7.62], "O79": [1.4, 4.55, 5.36], "O81": [4.55, 0.72, 5.49], "O83": [4.55, 8.8, 4.34], "O84": [0.68, 7.98, 8.13], "O86": [5.08, 5.77, 5.74], "O87": [10.19, 9.23, 9.37], "O88": [4.41, 0.61, 11.51], "O89": [1.76, 8.3, 2.77], "O90": [4.43, 7.79, 1.86], "O91": [7.56, 9.09, 8.01], "O92": [3.54, 3.87, 4.14], "O93": [7.07, 8.89, -0.24], "O95": [4.1, 9.1, 7.2], "O96": [5.79, 2.67, 7.13], "O97": [7.8, 7.72, 2.15], "O98": [1.69, 1.24, 0.66], "O101": [12.08, 7.81, 5.54], "O102": [7.49, 0.75, 6.03], "O103": [10.42, 5.04, 5.18], "Ti105": [3.38, 5.14, 5.53]}}, {"charge": "0", "unpaired_electrons": 1, "carriers": "on or beside the defect", "lowest_of_the_charges_tried_at_fermi_levels": "above 3.47 eV and below 4.72 eV", "formation_energy_in_r2scan_ev": 2.7, "bonds_of_the_added_Ti": "O at 1.90, O at 1.90, O at 1.92, O at 2.07 Å", "atoms_with_most_spin": [{"atom": "Ti105", "spin": 0.89}], "other_minima": [{"uncorrected_energy_over_this_in_hse06_ev": 0.09, "unpaired_electrons": 1}, {"uncorrected_energy_over_this_in_hse06_ev": 0.21, "unpaired_electrons": 1}], "unpaired_electrons_tried_in_either_method": [1], "starts": {"HSE06": 4, "r²SCAN": 12}, "largest_force_ev_per_angstrom": 0.021, "relaxed_positions_of_atoms_that_moved_over_0.15_angstrom": {"La23": [1.89, 2.02, 4.72], "La25": [8.17, 5.67, 7.69], "La40": [6.05, 6.73, 3.96], "O46": [7.31, 8.18, 5.15], "O47": [5.02, 0.41, 7.86], "O50": [3.06, 5.79, 7.76], "O55": [9.52, 10.07, 6.8], "O60": [11.35, 5.46, 0.95], "O61": [9.4, 4.54, 9.14], "O63": [2.76, 2.16, 6.93], "O69": [9.69, 1.72, 8.22], "O70": [3.24, 6.5, 4.35], "O71": [8.2, 3.82, 6.08], "O75": [4.15, 0.72, 2.13], "O79": [1.61, 4.53, 5.39], "O86": [5.22, 5.95, 6.09], "O88": [4.32, 0.75, 10.45], "O92": [3.73, 2.9, 3.45], "O94": [0.53, -0.22, 7.06], "O96": [5.77, 2.8, 6.93], "O102": [7.6, 1.01, 5.92], "Ti105": [3.4, 5.41, 5.93]}}, {"charge": "−1", "unpaired_electrons": 2, "carriers": "on or beside the defect", "lowest_of_the_charges_tried_at_fermi_levels": "above 4.72 eV", "formation_energy_in_r2scan_ev": 6.64, "correction_included_in_hse06_ev": 0.23, "bonds_of_the_added_Ti": "O at 1.92, O at 1.96, O at 2.17, O at 2.26 Å", "atoms_with_most_spin": [{"atom": "Ti105", "spin": 1.6}], "other_minima": [{"uncorrected_energy_over_this_in_hse06_ev": 0.13, "unpaired_electrons": 2}, {"uncorrected_energy_over_this_in_hse06_ev": 0.18, "unpaired_electrons": 0}], "unpaired_electrons_tried_in_either_method": [0, 2], "starts": {"HSE06": 3, "r²SCAN": 14}, "largest_force_ev_per_angstrom": 0.032, "relaxed_positions_of_atoms_that_moved_over_0.15_angstrom": {"La23": [1.89, 2.07, 4.73], "O50": [3.16, 5.58, 7.83], "O63": [2.77, 2.21, 6.93], "O69": [9.68, 1.72, 8.2], "O70": [3.57, 6.33, 4.19], "O71": [8.2, 3.81, 6.08], "O79": [1.56, 4.54, 5.33], "O86": [5.58, 6.11, 6.24], "O92": [3.75, 2.94, 3.51], "O94": [0.55, -0.18, 7.03], "O96": [5.79, 2.81, 6.94], "O102": [7.6, 1.0, 5.93], "Ti105": [3.44, 5.43, 5.93]}}]}